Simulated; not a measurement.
{"formula": "La2MnZn3Ge4", "space_group": "P-4m2", "property": "magnetic ground state among collinear orders", "method": {"name": "r²SCAN", "program": "dft", "known_error": "On metals of V to Ni other than oxides and halides in our tests, it told rightly whether a magnet has a net moment or is an antiferromagnet in 82 of 96, made strong magnets' net moments 14% too large on average, and gave moments to 13 of 22 that have no magnetic order. Its competing phases and elements may have used any of our builds. Put on one zero, their energies agreed within 0.13 meV per atom in nine of ten, but about one magnetic run in fifty ended in another state."}, "notes": ["The moments are spins alone, and a site's is that within a sphere whose radius is about 0.4 of its atom's shortest bond.", "Plain r²SCAN's moments in the antiferromagnetic metals that we tested were about right where the measured ones are large, but 1 to 2 μB too high where those are about 2 μB or less. Plain r²SCAN also gives moments, small or large, to many metals that have no magnetic order."], "caution": "Some of these results are doubtful; see the notes after them.", "values": {"magnetic_order": "antiferromagnetic", "kind_of_order_is_decided_in_this_method": true, "net_moment_μB_per_formula_unit": 0.0, "site_moments_μB": {"Mn": [3.8, -3.8]}, "list_of_orders": [{"order": "parallel spins", "energy_meV_per_magnetic_atom": 0}, {"order": "the ground state's order (spins opposed in all of the Mn–Mn pairs at 4.35 Å and all at 10.46 Å)", "energy_meV_per_magnetic_atom": 15.9}, {"order": "spins opposed in all of the Mn–Mn pairs at 4.35 Å and half at 10.46 Å", "energy_meV_per_magnetic_atom": 25}, {"order": "spins opposed in all of the Mn–Mn pairs at 4.35 Å and none at 10.46 Å", "energy_meV_per_magnetic_atom": 28}]}, "structure": {"cell": {"a": 4.399, "c": 10.26}, "sites": [["La", "2g", 0, 0.5, 0.2601], ["Mn", "1a", 0, 0, 0], ["Zn", "1b", 0.5, 0.5, 0], ["Zn", "2g", 0, 0.5, 0.6253], ["Ge", "1c", 0.5, 0.5, 0.5], ["Ge", "1d", 0, 0, 0.5], ["Ge", "2g", 0, 0.5, 0.8662]], "relaxed_in": "r²SCAN", "starting_structure": "a calculated one from the Alexandria database"}, "ground_state": {"method": "r²SCAN", "program": "dft", "energy_above_hull_meV_per_atom": 38}, "notes_on_the_results": {"notes": ["By their coarse meshes of k-points, the list's energies can be several meV off.", "Spins are opposed in all of the Mn–Mn pairs at 4.40 Å and in none at 6.22 Å. The spins form alternating (111) layers, 3.0 Å apart.", "This is the lowest state found from seven collinear starts. The list's distances and energies, per Mn, are from rougher runs with fewer k-points, on the structure relaxed from parallel spins. With the two compared states relaxed and with the full k-points, this state lies 9.2 meV per Mn below parallel spins. The list leaves out further states, from +29 up.", "This order ends lower than in the list, after a relaxation that strains the crystal by up to 1.9%."]}}